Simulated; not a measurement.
{"formula": "BaCuTe2Se4", "space_group": "I-42m", "property": "optical response and colour of a metal", "method": {"name": "r²SCAN+rVV10", "program": "dft", "known_error": "In our tests on 21 metals, its reflectance near 633 nm missed the measured one by 4 percentage points in the median, but by 19 to 28 in copper, TiN and AuAl₂, and in an earlier test by 38 in VN."}, "notes": ["The spectrum is that of independent particles, without local fields or spin–orbit coupling. The free electrons' damping isn't calculated, but taken as 0.1 eV. The transitions between bands are smeared by 0.1 eV, and their lifetimes, which would smooth peaks and dips, are left out.", "A reflectance is a flat surface's at normal incidence, and the colour is that of its mirror reflection in daylight. They and ε are means over polarisations. The film is free-standing and has that mean ε, and the sunlight is AM1.5G. The sphere is far smaller than the wavelength, and a value for a range is a mean over photon energy. The dip is the lowest clear local minimum from 390 to 750 nm, and its place is only rough.", "The lowest plasmon is taken as the first energy at which ε₁ rises through zero with an ε₂ under 2, or under 5 if that zero is sharp. The strongest peak of energy loss can lie far higher. Over 8 eV ε₁ often grazes zero, so the plasmon can be many eV wide, and another zero could have counted. Its energy hasn't been tested against measurement."], "structure": {"cell": {"a": 7.4, "c": 7.96}, "sites": [["Ba", "2a", 0, 0, 0], ["Cu", "2b", 0, 0, 0.5], ["Te", "4d", 0, 0.5, 0.25], ["Se", "8i", 0.1973, 0.1973, 0.3441]], "relaxed_in": "r²SCAN+rVV10", "starting_structure": "a calculated one from the Alexandria database"}, "values": {"unscreened_plasma_energy_of_free_electrons_eV": 3.86, "least_unscreened_plasma_energy_over_polarisations_eV": 1.33, "polarisation_of_plasmon_and_onset": "across c", "lowest_plasmon_eV": 14.42, "interband_onset_eV": null, "reflectance_percent": {"450 nm": 30, "550 nm": 32, "633 nm": 38, "650 nm": 39}, "permittivity_at_633_nm": {"ε1": -0.12, "ε2": 6.0}, "dip_in_reflectance": {"wavelength_nm": 410, "reflectance_percent": 28}, "interband_ε2": {"0.5 eV": 24, "0.75 eV": 30, "1 eV": 23, "1.25 eV": 13, "1.5 eV": 7.8, "2 eV": 5.8, "3 eV": 6.1, "5 eV": 6.7}, "plasmonic_quality_−ε1/ε2_at_633_nm": 0.02, "colour_CIELAB": {"L*": 64, "a*": 4, "b*": 3, "C*": 6}, "sunlight_absorbed_by_an_opaque_piece_percent": 54, "daylight_through_a_10_nm_film_percent": 55, "width_of_hyperbolic_range_eV": 0.21, "absorption_of_a_small_sphere_in_water_um2_per_um3": {"400 to 700 nm": 19, "700 to 1350 nm": 7.0}, "mean_interband_ε2_from_800_to_2500_nm": 19}, "ground_state": {"method": "r²SCAN+rVV10", "program": "dft", "energy_above_hull_meV_per_atom": 50, "magnetic_order": "none"}, "notes_on_the_results": {"notes": ["The free electrons' plasma energy is 3.86 eV (4.6 across c and 1.3 along c). The plasmon is given for light polarised across c, where the crystal conducts best. That polarisation's ε₁ first rises through zero at 2.27 eV, but with an ε₂ of 7.7 that is too damped to count as a plasmon. The lowest zero that is sharp, or has little loss, is the plasmon at 14.42 eV.", "Up to 8 eV, the mean ε₂ of the transitions between bands has local peaks of 10 at 3.3 eV and 6.2 at 6.6 eV. For light polarised across c, the ε₂ of the transitions between bands is already over 1 at 0.3 eV, the lowest energy that is looked at, so no onset is given. A clear window, in which it stays under 1 just above the plasmon, is looked for only where the plasmon lies under 5 eV.", "At 633 nm, by axis, ε is −2.8 + 7.8i across c and 5.2 + 2.3i along c. Depending on the polarisation, it reflects 47% across c and 18% along c, a contrast of 30 points by the unrounded values.", "Between 0.5 and 5 eV, a small sphere of it in water absorbs with its most prominent peak at 2.69 eV, where its cross-section for each volume is 21 μm² per μm³ and ε is 0.98 + 8.3i for the polarisation that absorbs most. By 5 eV that cross-section has risen further, to 54. The sphere's plasmon needs ε₁ near −3.5 and a small ε₂.", "From 1.38 eV to 1.59 eV the crystal is hyperbolic: ε₁ is negative for one polarisation and positive for another, and in both larger in size than ε₂. The loss matters least at 1.44 eV, where ε is −14 + 12i across c and 4.1 + 3.4i along c. Its lower end is set by the positive ε₁, and just beyond it ε is 4.0 + 4.1i along c. Its upper end is set by the negative ε₁, and just beyond it ε is −9.5 + 9.7i across c."]}, "run_times": {"this_property": ["r²SCAN+rVV10 single point with independent-particle optics (8 atoms, 7×7×7 k-mesh, 128 bands, k·p interpolation between the k-points): 79 s on 4 vCPUs (AMD EPYC)."]}}